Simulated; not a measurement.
{"formula": "TbMoO4Cl", "space_group": "C2/m", "property": "lattice thermal conductivity", "of": {"temperature_K": 300}, "method": {"name": "the phonons' Boltzmann equation with three-phonon, four-phonon and isotope scattering, and wave-like tunnelling between branches, on forces from r²SCAN", "program": "Our DFT code, phono3py 4.13 and FourPhonon 1.3, with our own scripts for the force constants", "known_error": "In our test of r²SCAN near 300 K on 7 crystals with such strongly damped phonons, it was typically a factor of 1.4 from the measured value, and mostly too low."}, "notes": ["The crystal is taken as perfectly ordered, and any mixing of its elements on one kind of site, as in a solid solution, would usually lower the conductivity, and greatly if their masses differ widely.", "The conductivity is a mean over directions, for the perfect lattice as it is at 0 K, whether or not that survives to this temperature.", "The force constants were fitted to the forces in 100 randomly displaced supercells, with Born charges found by perturbation theory in our DFT code with r²SCAN.", "The strongest bonds set the cubic forces' share, which says little of a loosely held atom.", "The carriers' medians are weighted by the heat that each mode carries, and that of the free path needn't be the product of the other two. These medians follow whichever modes still carry the heat, so more scattering can raise them.", "Branches are counted from the lowest at each wavevector.", "The phonons' mesh has 630 wavevectors, and a listed mode's share of the heat is that of all its equivalent wavevectors together. The modes nearest Γ also stand for the longer waves that the mesh misses, so their shares, and those of the lowest frequencies, depend on the mesh. The four-phonon rates are sampled at random, so the lifetime and share of a mode that is scattered mostly that way can be far off.", "Tunnelling between branches is in the conductivity, and is left out of the shares of the heat and of the medians.", "The 4f levels of Tb, which scatter phonons and hold heat in a real crystal, are left out.", "Wavevectors q are in the reciprocal axes of the conventional cell.", "Our tests of these vibrations against measurement had no crystal with a partly filled 4f shell in the core.", "The remaining notes are on the crystal's structure and ground state.", "Tb is calculated as trivalent, with its 4f electrons held in the core, so their moment and levels are left out. Its PAW file is pslibrary's, regenerated with an added f projector that was set by agreement with VASP.", "Tb's filled 4f level can really lie above the anions' bands, and narrow the gap greatly.", "The gap in r²SCAN is usually too narrow, unless a real 4f level lies inside it."], "caution": "Some of these results are doubtful; see the notes after them.", "structure": {"cell": {"a": 10.259, "b": 7.26, "c": 6.842, "beta": 107.14}, "sites": [["Tb", "4i", 0.2229, 0, 0.1109], ["Mo", "4i", 0.3626, 0, 0.7317], ["O", "4i", 0.2951, 0, 0.4667], ["O", "4i", 0.4592, 0, 0.2017], ["O", "8j", 0.199, 0.3114, 0.1525], ["Cl", "4i", 0.0095, 0, 0.7632]], "relaxed_in": "r²SCAN", "starting_structure": "a calculated one from the Materials Project"}, "values": {"conductivity_W_per_m_K": 2.0, "conductivity_by_axis_W_per_m_K": {"a": 1.9, "b": 1.8, "c": 2.2}, "principal_conductivities_W_per_m_K": [1.8, 1.9, 2.4], "isotopically_pure_conductivity_W_per_m_K": 2.0, "conductivity_in_100_nm_grains_W_per_m_K": 1.7, "conductivity_by_axis_within_one_100_nm_grain_W_per_m_K": {"a": 1.6, "b": 1.5, "c": 1.9}, "frequency_below_which_heat_is_carried_in_100_nm_grains_cm-1": {"50%": 50, "90%": 223}, "percent_of_heat_by_the_lowest_three_branches_in_100_nm_grains": 66, "lattice_thermal_diffusivity_mm2_per_s": 1.1, "isochoric_heat_capacity_MJ_per_m3_K": 1.88, "heat_carriers": {"median_free_path_nm": 16, "median_speed_km_per_s": 2.6, "median_lifetime_ps": 5.0, "percent_of_heat_capacity_that_carries_half_the_heat": 1.1}, "frequency_below_which_heat_is_carried_cm-1": {"50%": 44, "90%": 194}, "percent_of_heat_by_frequency_cm-1": {"0 to 50": 59, "50 to 100": 22, "100 to 150": 6, "150 to 200": 4, "200 to 250": 2, "250 to 300": 1, "300 to 350": 2, "over 350": 4}, "percent_of_heat_by_branch": {"1": 25, "2": 34, "3": 13, "4": 4, "5": 3, "6": 1, "7 to 42": 20}, "modes_that_carry_the_most_heat": [{"branch": 2, "at": "q = (0, 0, 1/9)", "equivalent_wavevectors": 2, "frequency_cm-1": 15, "speed_km_per_s": 2.9, "lifetime_ps": 57, "percent_of_heat": 2.4}, {"branch": 2, "at": "q = (0, 1/7, 1/9)", "equivalent_wavevectors": 4, "frequency_cm-1": 28, "speed_km_per_s": 3.8, "lifetime_ps": 15, "percent_of_heat": 2.1}, {"branch": 2, "at": "q = (1/5, 0, 0)", "equivalent_wavevectors": 2, "frequency_cm-1": 17, "speed_km_per_s": 2.6, "lifetime_ps": 49, "percent_of_heat": 2.0}, {"branch": 2, "at": "q = (1/5, 1/7, −1/9)", "equivalent_wavevectors": 4, "frequency_cm-1": 33, "speed_km_per_s": 3.3, "lifetime_ps": 16, "percent_of_heat": 1.7}, {"branch": 2, "at": "q = (1/5, 1/7, 0)", "equivalent_wavevectors": 4, "frequency_cm-1": 33, "speed_km_per_s": 3.4, "lifetime_ps": 14, "percent_of_heat": 1.6}, {"branch": 3, "at": "q = (1/5, 0, 0)", "equivalent_wavevectors": 2, "frequency_cm-1": 38, "speed_km_per_s": 5.5, "lifetime_ps": 8.7, "percent_of_heat": 1.6}, {"branch": 3, "at": "q = (0, 0, 1/9)", "equivalent_wavevectors": 2, "frequency_cm-1": 29, "speed_km_per_s": 5.0, "lifetime_ps": 12, "percent_of_heat": 1.5}, {"branch": 3, "at": "q = (0, 1/7, 0)", "equivalent_wavevectors": 2, "frequency_cm-1": 37, "speed_km_per_s": 5.2, "lifetime_ps": 8.7, "percent_of_heat": 1.5}], "heat_capacity_weighted_anharmonic_linewidth_percent_of_frequency": 4.3, "cubic_forces_at_classical_thermal_displacements_percent_of_harmonic": 14, "four_phonon_percent_of_heat_carrying_phonons_scattering": 21, "tunnelling_percent_of_conductivity": 16}, "ground_state": {"method": "r²SCAN", "program": "our DFT code", "energy_above_hull_meV_per_atom": 0, "magnetic_order_without_4f_moments": "none"}, "notes_on_the_results": {"notes": ["The direction of the lowest principal value lies along b.", "The conductivity would be 29% higher without four-phonon scattering, and unchanged in the relaxation-time approximation.", "Our own correction for the longest sound waves, which phono3py's mesh samples poorly, gives 9% of the conductivity.", "The grains' walls are taken to scatter every phonon. The conductivity in grains includes 0.33 W/(m K) of tunnelling, which was calculated again with the walls' scattering added to the modes' widths. The values by axis within one grain include tunnelling.", "Tunnelling isn't calculated again for the mean values without four-phonon scattering and with one isotope of each element, but is held at 0.33 W/(m K).", "By the fitted force constants, the lowest optical mode at Γ is 53 cm⁻¹, moving the atoms mostly along b, with 82% of its kinetic energy on Cl; and the lowest mode of the waves that double the cell, at q = (0, 0, 1/2), is 32 cm⁻¹, moving the atoms mostly along b, with 43% of its kinetic energy on Tb, 23% on Cl, 19% on Mo and 15% on O. Under 40 cm⁻¹ the fit can be off by tens of cm⁻¹, and can hide a weak instability. A mode can be low because its atoms are heavy, so these shares needn't show which atom is held most loosely.", "At 300 K its phonons are strongly damped. Heat then also shifts their frequencies, which is left out, and can change the value by a third or more.", "A separate calculation of its harmonic spectrum, by frozen waves, found no imaginary mode at its own wavevectors."]}, "run_times": {"this_property": ["Drawing of randomly displaced supercells: 2 s on 4 vCPUs (AMD EPYC).", "Our DFT code, r²SCAN single point, 56 runs: from 8 s (56 atoms, 2×2×2 k-mesh) to 20 s (70 atoms, 9 k-points) on 16 vCPUs (AMD EPYC), summing to 11 min.", "Our DFT code, r²SCAN single point, 48 runs: from 13 s (56 atoms, 2 k-points) to 29 s (42 atoms, 2×2×2 k-mesh) on 4 vCPUs (AMD EPYC), summing to 17 min.", "Our DFT code, r²SCAN DFPT permittivity and Born charges with their ground state (14 atoms, 48 k-points): 78 s on 16 vCPUs (AMD EPYC).", "phono3py and FourPhonon, phonon Boltzmann transport with three-phonon scattering and randomly sampled four-phonon processes, after a fit of force constants to given forces (14 atoms, 630 three-phonon q-points): 8.1 min on 16 vCPUs (Intel Xeon).", "Together these used 6.5 vCPU-hours."]}}